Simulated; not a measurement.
{"formula": "KCrV2O7", "space_group": "P2/c", "property": "relaxed structure and formation energy", "method": {"name": "r²SCAN+U (U = 1 eV on Cr and 1 eV on V)", "program": "dft", "known_error": "On oxides and halides with a U in our tests, it missed measured formation enthalpies by 0.03 eV per atom and volumes by 1% on average. Its competing phases and elements may have used any of our builds. Put on one zero, their energies agreed within 0.13 meV per atom in nine of ten, but about one magnetic run in fifty ended in another state."}, "notes": ["A learned potential took the relaxation's first steps, and DFT finished it. No distortion of lower symmetry was looked for, except any that an order of spins or orbitals brings, so the crystal may be unstable against one.", "The hull is built from a list of measured and predicted phases of these elements, in the same method. Most of those were relaxed by a learned potential and then loosely by DFT, which in a few left the potential's cell as it was.", "The energies of the metals with a U, and of O₂, F₂ and Cl₂, each have a shift that is fitted to measured formation enthalpies.", "A label such as O1 counts that element's sites, in the structure's order.", "The formation energy is relative to bcc K, Cr's fitted energy, V's fitted energy and O₂'s fitted energy.", "Our list of phases has no other structure of this formula, so none was compared.", "In our tests on oxides, the gap in r²SCAN with a U missed measured ones by 0.5 eV on average, and was about as often too wide as too narrow.", "r²SCAN+U can choose the wrong magnetic order, or give one to a crystal that really has none."], "caution": "Some of these results are doubtful; see the notes after them.", "structure": {"cell": {"a": 8.107, "b": 4.846, "c": 6.859, "beta": 101.44}, "sites": [["K", "2e", 0, 0.3966, 0.25], ["Cr", "2b", 0.5, 0.5, 0], ["V", "4g", 0.3237, 0.0023, 0.1225], ["O", "2f", 0.5, 0.7138, 0.25], ["O", "4g", 0.1424, 0.1302, 0.6195], ["O", "4g", 0.2875, 0.3223, 0.0193], ["O", "4g", 0.3842, 0.1594, 0.3869]], "relaxed_in": "r²SCAN+U (U = 1 eV on Cr and 1 eV on V)", "before_relaxation": {"source": "a calculated one from the Materials Project", "space_group": "P2/c", "cell": {"a": 8.369, "b": 4.934, "c": 6.979, "beta": 101.72}, "sites": [["K", "2e", 0, 0.3985, 0.25], ["Cr", "2b", 0.5, 0.5, 0], ["V", "4g", 0.3267, 0.0025, 0.1234], ["O", "2f", 0.5, 0.7163, 0.25], ["O", "4g", 0.1457, 0.1293, 0.6173], ["O", "4g", 0.2904, 0.3224, 0.019], ["O", "4g", 0.3849, 0.1586, 0.3872]]}}, "values": {"formation_energy_eV_per_atom": -2.393, "energy_above_hull_meV_per_atom": 2, "band_gap_eV": 1.86, "gap_is_direct": false, "least_direct_gap_eV": 1.89, "density_g_per_cm3": 3.84, "volume_Å3_per_atom": 12.0, "magnetic_order": "ferromagnetic", "kind_of_order_is_decided_in_this_method": false, "net_moment_μB_per_formula_unit": 3.0, "dimensions_of_bonding": 3, "is_polar": false, "nearest_neighbours_Å": {"V–O": 1.6, "Cr–O": 1.95, "K–O": 2.79}, "neighbours": {"K": "12 O at 2.79 to 3.28 Å [distorted KO₁₂ anticuboctahedron]", "Cr": "6 O (2 at 1.95, 2 at 1.98 and 2 at 2.00 Å) [CrO₆ octahedron, angles 80 to 100°]", "V": "6 O (2 at 1.60 to 1.71, 3 at 1.94 to 2.07 and 1 at 2.50 Å, the nearest two 106° apart) [VO₆ octahedron, uneven bonds, angles 69 to 107°]", "O1": "2 Cr at 2.00 Å and 2 V at 2.07 Å", "O2": "1 V at 1.60 Å and 3 K (1 at 2.79, 1 at 2.87 and 1 at 3.01 Å)", "O3": "1 V at 1.71 Å, 1 Cr at 1.95 Å (V–O–Cr 110°) and 2 K at 3.00 and 3.09 Å", "O4": "3 V (2 at 1.94 and 1 at 2.50 Å), 1 Cr at 1.98 Å and 1 K at 3.28 Å"}, "shortest_distances_of_other_pairs_Å": {"Cr–V": 3.01, "V–V": 3.04, "Cr–Cr": 3.43, "K–V": 3.49, "K–K": 3.57}, "lowest_mixture_of_other_formulas": [{"formula": "K3V5O14", "space_group": "P31m", "share_of_atoms": 0.667, "formation_energy_eV_per_atom": -2.408, "structure_is_from": "the Materials Project"}, {"formula": "CrVO4", "space_group": "Cmcm", "share_of_atoms": 0.182, "formation_energy_eV_per_atom": -2.367, "structure_is_from": "the Materials Project"}, {"formula": "Cr2O3", "space_group": "R-3c", "share_of_atoms": 0.151, "formation_energy_eV_per_atom": -2.375, "structure_is_from": "the Materials Project"}], "energy_above_that_mixture_meV_per_atom": 2}, "notes_on_the_results": {"notes": ["Through its 6 O, Cr shares edges with 4 V, and corners with 2 Cr (Cr–O–Cr 118°) and 4 V. Through its 6 O, V shares a face with 1 V, edges with 2 Cr and 1 V, and corners with 2 Cr and 2 V (V–O–V 124°). That count leaves out K.", "The relaxed crystal is itself among the listed phases, one from the Materials Project, and the Materials Project or the COD lists a sample in its space group.", "The magnetic order is undecided, since the lowest states are too close to rank with confidence.", "Occupations of the d shells' natural orbitals, out of 1 for each spin, with U = 1 eV on Cr and 1 eV on V: Cr, majority 0.98, 0.97, 0.95, 0.32, 0.31 and minority 0.25, 0.23, 0.10, 0.09, 0.07; V, majority 0.39, 0.37, 0.32 × 2, 0.28 and minority 0.38, 0.35, 0.31, 0.30, 0.22.", "The band gap runs from the top of the valence bands at a point near k = (0, 0.17, 0) in the majority spin to the bottom of the conduction bands at the zone-boundary point k = (0, 0.5, 0) in the other. The least direct gap within one spin lies at Γ. Here k is in the reciprocal axes of the conventional cell."]}, "run_times": {"relaxation_and_ground_state": ["The learned potential PET-OMat, first guess at the structure, which DFT may not use (22 atoms): 8 s on 4 vCPUs (Intel Xeon).", "r²SCAN+U single point, 4 runs (22 atoms): from 11 s (36 k-points, light settings) to 22 s (36 k-points, spin-polarised) on 4 vCPUs (AMD EPYC), summing to 69 s.", "r²SCAN+U single point, 22 runs (spin-polarised): from 7 s (22 atoms, 48 k-points, light settings) to 2.0 min (88 atoms, 48 k-points) on 16 vCPUs (AMD EPYC), summing to 9.0 min.", "r²SCAN+U relaxation (22 atoms, 36 k-points, spin-polarised, 8 steps): 16 s on 16 vCPUs (AMD EPYC).", "r²SCAN+U single point with band energies, 3 runs (22 atoms, 192 k-points, spin-polarised): from 22 s (bands at 10 k-points) to 36 s (bands at 69 k-points) on 16 vCPUs (AMD EPYC), summing to 92 s.", "Together these used 3.0 vCPU-hours."]}}